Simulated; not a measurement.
{"material": "amorphous Hf₇₀Al₂₅La₅ oxide", "family": "amorphous high-κ oxides", "design": {"base": "Hf", "second": "La", "second_percent": 5, "third": "Al", "third_percent": 25, "fourth": null, "fourth_percent": 0, "nitrogen": 0}, "nominal_atomic_percent": {"Al": 8.77, "Hf": 24.56, "La": 1.75, "O": 64.91}, "method": "One cell of this glass, which learned potentials quenched from the melt and DFT then relaxed. One cell's values scatter about the glass's. Springs kept the hot anions from pairing. So fast a quench leaves more disorder than a real glass has, and the composition may really crystallise or unmix. VASP then calculated the cells in r²SCAN+rVV10 at one k-point, without spin. A cell counts as relaxed if no force is over 0.15 eV/Å. A learned potential proposes how the ions follow a strain or a field, and directions in which it slides are pinned. That can leave one cell's modulus a fifth too high. The moduli are Voigt's averages, an upper bound. Neighbours are counted within 1.32 times the cation's usual distance to its three nearest anions, and their means are over the cations. The mean bond length averages each kind of bond's median. The formation energy is from the elements' crystals and molecules, whose runs had their own cutoff and k-meshes, with no correction. The electrons' responses are plain r²SCAN's. The spectrum is of independent electrons on a finer mesh, with the empty bands raised by HSE06's shift. Tauc's line is fitted where α is 30,000 to 200,000 per cm, and no gap is given where it ends well below the cells' lowest transitions. The index is at 633 nm, from ε∞ in a finite field, with that spectrum's dispersion.", "check_against_measurements": {"summary": "Against measurements on dense films and bulk glasses of oxides and oxynitrides, this method's mean error, and its root-mean-square error in a change, were: density 1% low and 5% (45 cases); Young's modulus 18% low and 21% (29 cases); index 1% high and 3% (34 cases); dielectric constant κ 3% low and 37% (76 cases); Tauc gap 13% low and 23% (31 cases, and 1 with no value). Over amorphous materials of all sorts, they were 1% high and 2% for 50 bond lengths, and 1% high and 13% for 53 coordination numbers. No formation energy or thermal conductivity was compared.", "properties": {"density": {"bar": "met", "least_change_taken_as_resolved": "12%"}, "Young's modulus": {"bar": "missed, with an error in a change of 21% (23% among films), against a bar of 11% and 64% for predicting no change", "least_change_taken_as_resolved": "26%"}, "refractive index": {"bar": "missed, with an error in a change of 4.1% among films, against a bar of 3.5% and 19% for predicting no change", "least_change_taken_as_resolved": "7%"}, "dielectric constant κ": {"bar": "missed, with an error in a change of 37% (45% among films), against a bar of 15% and 90% for predicting no change", "least_change_taken_as_resolved": "57%"}, "Tauc gap": {"bar": "missed, with an error in a change of 23%, against a bar of 9% and 39% for predicting no change", "least_change_taken_as_resolved": "26%"}, "mean bond length": {"bar": "missed, with an error in a change of 2.7% among films, against a bar of 2% and 22% for predicting no change", "least_change_taken_as_resolved": "4%"}, "mean coordination number": {"bar": "missed, with an error in a change of 13% (15% among films), against a bar of 10% and 69% for predicting no change", "least_change_taken_as_resolved": "17%"}}}, "atoms_in_the_cell": {"Al": 10, "Hf": 24, "La": 2, "O": 66}, "density_g_per_cm3": 7.878, "youngs_modulus_gpa": 139.165, "mean_coordination": 5.861, "mean_bond_length_angstrom": 2.069, "formation_energy_ev_per_atom": -3.594, "static_dielectric_constant": 16.055, "refractive_index": 2.002, "tauc_gap_ev": 5.453, "bulk_modulus_gpa": 129.549, "shear_modulus_gpa": 52.675, "electronic_dielectric_constant": 3.904, "hse06_gap_between_levels_at_gamma_ev": 5.178, "failures": [], "structure_from_the_learned_potential": {"cubic_cell_side_angstrom": 10.772, "positions_angstrom": {"Al": [[3.708, 6.372, 2.567], [7.652, 9.523, 6.429], [4.536, 8.824, 3.72], [2.754, 9.433, 1.391], [8.837, 1.691, 6.098], [5.378, 8.583, 8.042], [1.88, 4.153, 3.792], [2.364, 4.778, 10.581], [9.807, 10.084, 8.825], [6.864, 0.461, 8.328]], "Hf": [[3.676, 0.188, 9.308], [9.939, 5.824, 1.27], [0.286, 2.011, 8.972], [3.179, 2.78, 6.439], [4.216, 10.604, 6.042], [9.728, 7.196, 7.642], [1.511, 1.787, 1.075], [6.094, 10.404, 0.431], [1.363, 7.405, 9.616], [10.022, 2.71, 3.401], [8.547, 1.737, 0.52], [6.45, 3.223, 6.046], [6.264, 6.349, 5.598], [9.913, 7.64, 4.445], [0.315, 4.286, 6.626], [7.036, 6.672, 10.48], [0.644, 10.624, 5.759], [5.02, 3.188, 0.411], [7.57, 0.054, 3.315], [8.307, 4.436, 8.82], [4.318, 1.702, 3.274], [4.632, 5.35, 8.53], [7.178, 7.649, 2.625], [7.136, 4.032, 2.722]], "La": [[10.288, 9.474, 1.326], [2.45, 7.054, 5.862]], "O": [[8.275, 2.985, 5.011], [7.18, 4.97, 6.974], [2.556, 5.756, 3.741], [4.035, 8.684, 5.397], [10.301, 1.5, 1.725], [5.208, 6.969, 3.605], [1.898, 0.89, 9.9], [3.972, 1.243, 7.64], [3.996, 10.578, 3.862], [9.22, 4.407, 2.525], [0.993, 7.581, 7.666], [0.332, 3.884, 4.689], [6.223, 4.578, 4.527], [6.06, 10.423, 6.824], [8.271, 10.15, 8.013], [3.755, 3.896, 9.778], [2.797, 6.079, 9.221], [4.047, 10.015, 0.405], [5.867, 0.676, 2.236], [7.073, 3.138, 0.759], [3.377, 8.19, 2.474], [1.074, 3.338, 2.428], [3.004, 2.934, 4.363], [2.348, 0.735, 5.803], [9.885, 2.676, 7.211], [6.273, 4.784, 9.672], [0.768, 8.86, 4.87], [8.851, 9.107, 3.294], [8.096, 10.53, 1.327], [10.052, 0.42, 10.159], [8.652, 5.23, 10.613], [4.788, 3.761, 7.152], [1.618, 10.662, 1.932], [9.299, 2.864, 9.73], [6.773, 5.79, 1.732], [2.256, 4.724, 6.331], [8.113, 2.008, 2.756], [8.111, 6.756, 8.76], [6.284, 9.247, 3.583], [7.39, 1.95, 7.364], [8.688, 7.443, 1.057], [0.129, 0.112, 7.674], [10.473, 6.24, 5.839], [1.183, 3.294, 10.429], [5.108, 1.8, 5.256], [5.44, 7.181, 9.169], [0.814, 5.903, 0.086], [3.494, 5.328, 1.156], [5.28, 3.35, 2.495], [1.54, 2.801, 7.621], [6.603, 8.059, 6.713], [5.783, 9.941, 9.188], [3.704, 9.359, 7.872], [10.672, 7.08, 2.686], [4.988, 1.439, 10.273], [6.337, 8.366, 0.823], [7.341, 0.853, 10.003], [1.666, 8.702, 0.229], [10.306, 1.209, 4.862], [3.404, 2.15, 1.492], [9.187, 8.554, 6.229], [8.069, 0.157, 5.327], [7.94, 6.805, 4.336], [10.191, 8.446, 9.372], [10.105, 5.208, 8.183], [4.581, 6.341, 6.713]]}}, "structure_relaxed_by_dft": {"cubic_cell_side_angstrom": 10.746, "positions_angstrom": {"Al": [[3.716, 6.345, 2.555], [7.642, 9.515, 6.415], [4.54, 8.792, 3.709], [2.748, 9.403, 1.395], [8.814, 1.709, 6.079], [5.357, 8.541, 8.015], [1.877, 4.146, 3.754], [2.358, 4.768, 10.541], [9.779, 10.059, 8.806], [6.832, 0.464, 8.312]], "Hf": [[3.658, 0.169, 9.281], [9.924, 5.793, 1.266], [0.274, 2.012, 8.951], [3.158, 2.769, 6.425], [4.211, 10.577, 6.015], [9.688, 7.186, 7.62], [1.501, 1.768, 1.059], [6.073, 10.392, 0.431], [1.366, 7.385, 9.578], [10.004, 2.714, 3.393], [8.522, 1.736, 0.525], [6.422, 3.219, 6.029], [6.262, 6.347, 5.574], [9.899, 7.625, 4.426], [0.306, 4.294, 6.608], [7.014, 6.641, 10.462], [0.631, 10.593, 5.744], [5.002, 3.184, 0.411], [7.561, 0.056, 3.306], [8.292, 4.424, 8.79], [4.298, 1.698, 3.262], [4.626, 5.326, 8.503], [7.165, 7.63, 2.608], [7.119, 4.013, 2.733]], "La": [[10.254, 9.442, 1.295], [2.454, 7.041, 5.856]], "O": [[8.257, 3.003, 4.983], [7.171, 4.963, 6.956], [2.57, 5.74, 3.742], [4.073, 8.642, 5.394], [10.276, 1.49, 1.727], [5.213, 6.949, 3.594], [1.88, 0.881, 9.878], [3.954, 1.232, 7.62], [3.987, 10.535, 3.85], [9.191, 4.401, 2.528], [0.981, 7.581, 7.633], [0.346, 3.896, 4.669], [6.189, 4.573, 4.522], [6.047, 10.398, 6.802], [8.242, 10.127, 8.006], [3.738, 3.875, 9.739], [2.804, 6.072, 9.195], [4.032, 10.004, 0.416], [5.851, 0.683, 2.237], [7.047, 3.125, 0.774], [3.389, 8.156, 2.459], [1.063, 3.348, 2.395], [2.973, 2.92, 4.357], [2.337, 0.719, 5.786], [9.817, 2.719, 7.203], [6.259, 4.75, 9.646], [0.787, 8.833, 4.854], [8.848, 9.098, 3.294], [8.069, 10.504, 1.321], [10.018, 0.418, 10.139], [8.635, 5.207, 10.592], [4.777, 3.744, 7.131], [1.611, 10.63, 1.939], [9.275, 2.86, 9.719], [6.749, 5.769, 1.728], [2.259, 4.722, 6.379], [8.096, 2.005, 2.756], [8.086, 6.734, 8.746], [6.281, 9.226, 3.581], [7.36, 1.951, 7.348], [8.671, 7.412, 1.062], [0.112, 0.12, 7.653], [10.418, 6.22, 5.829], [1.184, 3.285, 10.384], [5.094, 1.789, 5.234], [5.424, 7.156, 9.155], [0.818, 5.885, 0.083], [3.499, 5.28, 1.154], [5.261, 3.336, 2.504], [1.5, 2.76, 7.566], [6.62, 8.039, 6.714], [5.748, 9.917, 9.16], [3.677, 9.313, 7.858], [10.659, 7.059, 2.671], [4.97, 1.434, 10.242], [6.328, 8.35, 0.818], [7.318, 0.855, 9.977], [1.673, 8.677, 0.221], [10.284, 1.231, 4.866], [3.385, 2.139, 1.487], [9.187, 8.572, 6.202], [8.052, 0.179, 5.319], [7.937, 6.792, 4.322], [10.158, 8.423, 9.359], [10.096, 5.217, 8.186], [4.589, 6.334, 6.701]]}}, "run_times": ["melt and quench on the learned potential PET-MAD-S 1.6 (with VASP's single points, to correct its pressure), 6 runs (97 to 102 atoms): 5,649 to 12,296 s each on 4 vCPUs (AMD EPYC).", "r²SCAN+rVV10 relaxation in VASP, 6 runs (97 to 102 atoms): 213 to 1,066 s each on 16 vCPUs (AMD EPYC, Intel Xeon).", "r²SCAN response to a field in VASP, 4 runs (97 to 102 atoms): 1,352 to 1,751 s each on 16 vCPUs (AMD EPYC).", "r²SCAN+rVV10 force constants in VASP, 4 runs (97 to 102 atoms): 333 to 793 s each on 16 vCPUs (AMD EPYC).", "r²SCAN+rVV10 elastic constants in VASP, 6 runs (97 to 102 atoms): 483 to 1,738 s each on 16 vCPUs (AMD EPYC).", "HSE06 levels in VASP, 4 runs (97 to 102 atoms): 177 to 344 s each on 16 vCPUs (AMD EPYC, Intel Xeon).", "r²SCAN optical spectrum in VASP, 4 runs (97 to 102 atoms): 323 to 1,186 s each on 16 vCPUs (AMD EPYC)."]}